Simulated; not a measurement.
{"formula": "HfZrO4", "space_group": "Cmmm", "property": "point defect", "of": {"defect": "Hf on Zr's site"}, "method": {"name": "HSE06 supercell at one k-point, with the atoms relaxed from where r²SCAN left them after a search in PBEsol, and corrected for its size, with r²SCAN's changes of energy in a larger supercell of 144 atoms", "program": "VASP 6.6.1, with our DFT code for the band gap and the permittivities, and pydefect 0.10.1 for the correction", "known_error": "This sort of defect wasn't checked systematically, but donors' levels deeper than 0.1 eV were 0.3 eV from measured ones on average, and anion vacancies' 0.5 eV; those tests had no larger supercell and no relaxation in the hybrid."}, "notes": ["Charges from +2 to −2 were calculated, in a supercell of 72 atoms whose images lie 9.7 Å apart. There, at one mean-value k-point, away from Γ, VASP relaxed 20 defect structures with PBEsol, and then, with r²SCAN, the best at each charge that the defect held. A relaxation stops, often at its first step in the second functional, once it is predicted to gain under 4 meV more in the first or 8 meV in the second, and that gain is counted. One that runs out of steps may have up to 50 meV left. The size correction (after Kumagai and Oba) uses a static permittivity of 27 to 32 by axis.", "An electron that might trap itself beside it wasn't sought.", "The remaining notes are on the crystal's structure and ground state.", "The gap in r²SCAN is typically 20 to 30% too narrow, by our tests."], "caution": "Some of these results are doubtful; see the notes after them.", "structure": {"cell": {"a": 6.856, "b": 6.871, "c": 3.238}, "sites": [["Hf", "2a", 0, 0, 0], ["Zr", "2c", 0.5, 0, 0.5], ["O", "4g", 0.3043, 0, 0], ["O", "4j", 0, 0.1935, 0.5]], "relaxed_in": "r²SCAN", "starting_structure": "a calculated one from the Materials Project"}, "values": {"stable_charges": null, "transition_levels": null}, "ground_state": {"method": "r²SCAN", "program": "our DFT code", "energy_above_hull_meV_per_atom": 52, "magnetic_order": "none"}, "notes_on_the_results": {"notes": ["VASP then relaxed the perfect cell and three of the defect's structures in HSE06, on the same lattice. The perfect cell's atoms moved by up to 0.01 Å, which gained 0.01 eV, and the defect's structures were given the same moves beforehand. The valence-band top is the perfect cell's highest level, moved by r²SCAN's step from its k-point to the true top. The gap of 5.31 eV is HSE06's by our DFT code on r²SCAN's structure, plus the 0.01 eV by which relaxing widened it at the cell's k-point. These values leave out spin–orbit coupling, which hardly changes the ground state's gap.", "With r²SCAN, VASP also relaxed the states that are stable or nearly so in a larger supercell, of 144 atoms whose images lie 13.7 Å apart, and corrected them likewise. That changed their energies by 0.00 eV at +1 and 0.00 eV at 0. HSE06 wasn't run in that cell, and its energies at those charges are given the same changes.", "Its levels in HSE06 aren't settled, since the study in r²SCAN, with self-interaction taken out, traps a hole on it, and the hybrid binds it less than that study does, and by under 0.6 eV if at all, starting from a structure from that study.", "Counting from the valence-band top, the study from r²SCAN's energies, in HSE06's gap of 5.30 eV on r²SCAN's structure, has (+1/0) at 0.33 eV. That study's energy at a charge of +1 isn't plain r²SCAN's, whose self-interaction tends to spread a carrier. The trapped hole's energy is taken from its orbital, as calculated in the same structure without that carrier. Not all of that study's levels are settled.", "These further numbers aren't settled. By HSE06's own states, at +2, +1 and 0, the metastable (+1/0) lies 0.07 eV above the valence-band top, and (+2/0) lies 0.14 eV above the valence-band top.", "The remaining notes are on the crystal's structure and ground state.", "Another structure of this formula, one from the Materials Project in space group I4_1md, lies 15 meV per atom below the crystal."]}, "run_times": {"this_property": ["Our DFT code, r²SCAN single point (6 atoms, 128 k-points): 6 s on 4 vCPUs (AMD EPYC).", "Our DFT code, HSE06 single point (6 atoms, 64 k-points): 6 s on 16 vCPUs (AMD EPYC).", "Our DFT code, r²SCAN single point with band energies (6 atoms, 216 k-points, bands at 4 k-points): 4 s on 4 vCPUs (AMD EPYC).", "Our DFT code, r²SCAN DFPT Γ-point phonons, permittivity and Born charges with their ground state (6 atoms, 128 k-points, 128-point k-mesh for the density and further k-points of its own for the field's response): 28 s on 4 vCPUs (AMD EPYC).", "pydefect, finite-size charge corrections, 25 runs: 2 to 5 s each on 4 vCPUs, summing to 55 s.", "Its runs, timed or not, include those on the perfect crystal, and the semilocal search for the defect's structures."]}}